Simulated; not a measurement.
{"formula": "Sr2Cu2HfS5", "space_group": "C2/m", "property": "surface energy and band edges", "of": {"face": "(1 0 -1)", "termination": "Cu, with S at 0.60 Å beneath it as cut"}, "method": {"name": "r²SCAN on a slab, with HSE06 for the band edges that are marked so", "program": "dft", "known_error": "In our tests on ten faces, ionisation energies were on average 0.4 eV off in HSE06 and 0.8 in r²SCAN, and up to 1.1 and 1.7 too low (MgO), and seven faces' affinities 0.3 and 0.4 eV off on average, and up to 0.9 and 1.2; the surface energy is untested."}, "notes": ["The slab is bare and stoichiometric. A learned potential (PET-OMat) chose its cut and starting positions, from which r²SCAN relaxed it, with its middle held. A reconstruction may have been missed.", "The values leave out spin–orbit coupling.", "The remaining notes are on the crystal's structure and ground state.", "r²SCAN puts Cu's and Ag's filled d levels too high, so such a compound's gap is typically 0.6 to 1.1 eV too narrow, and can close."], "values": {"surface_energy_J_per_m2": 0.35, "ionisation_energy_eV": 4.65, "electron_affinity_eV": 4.25, "ionisation_energy_hse06_eV": 5.19, "electron_affinity_hse06_eV": 4.13, "gap_at_face_eV": 0.4, "tensile_surface_stress_averaged_over_directions_N_per_m": 0.1, "outer_atoms_move_out_from_slab_middle_A": {"Cu": -0.35}}, "structure": {"cell": {"a": 13.05, "b": 3.863, "c": 9.147, "beta": 116.62}, "sites": [["Sr", "4i", 0.1737, 0, 0.7039], ["Cu", "4i", 0.4434, 0, 0.7055], ["Hf", "2a", 0, 0, 0], ["S", "2d", 0, 0.5, 0.5], ["S", "4i", 0.1532, 0, 0.2974], ["S", "4i", 0.3863, 0, 0.0558]], "relaxed_in": "r²SCAN", "starting_structure": "a calculated one, made by putting other elements into a structure from the Materials Project or the Crystallography Open Database and relaxing it with the learned potential PET-OMat", "slab": {"atoms": 50, "thickness_A": 22.0, "surface_cell": {"a": 3.86, "b": 12.12, "gamma": 90.0}}}, "ground_state": {"method": "r²SCAN", "program": "dft", "energy_above_hull_meV_per_atom": 0, "magnetic_order": "none"}, "notes_on_the_results": {"notes": ["The cut breaks 8.5 Sr–S (3.27 Å) and 4.3 Cu–S (2.31 Å) bonds per nm², besides 4.3 Sr–S (3.61 Å) contacts, for the two new faces together."]}, "run_times": {"this_property": ["The learned potential PET-OMat, first guess at the structure, which DFT may not use (10 atoms): 20 s on 4 vCPUs (Intel Xeon).", "The learned potential PET-OMat, screening and relaxations of candidate slabs, 3 runs (at most 128 atoms): from 43 s (1 face) to 5.6 min (15 faces) on 16 vCPUs, summing to 7.9 min.", "r²SCAN relaxation in a fixed cell (30 atoms, 12 k-points, cell with vacuum, 5 steps): 4 s on one H100 GPU.", "r²SCAN relaxation in a fixed cell, 5 runs (cell with vacuum): from 22 s (40 atoms, 9 k-points, 4 steps) to 57 s (60 atoms, 9 k-points, 5 steps) on 16 vCPUs (AMD EPYC), summing to 3.7 min.", "r²SCAN single point, 9 runs: from 16 s (20 atoms, 96 k-points) to 59 s (60 atoms, 16 k-points, cell with vacuum) on 16 vCPUs (AMD EPYC), summing to 5.0 min.", "r²SCAN single point, 3 runs: from 19 s (10 atoms, 192 k-points) to 53 s (30 atoms, 10 k-points, cell with vacuum) on 4 vCPUs, summing to 1.7 min.", "r²SCAN single point with band energies, 3 runs (cell with vacuum): from 68 s (50 atoms, 24 k-points, bands at 21 k-points) to 1.8 min (60 atoms, 16 k-points, bands at 20 k-points) on 16 vCPUs (AMD EPYC), summing to 4.8 min.", "r²SCAN single point with band energies, 2 runs (10 atoms, bands at 1 k-point): 12 s (81 k-points) and 15 s (108 k-points) on 4 vCPUs (AMD EPYC).", "HSE06 single point with band energies (10 atoms, 81 k-points, bands at 4 k-points): 27 s on 16 vCPUs (AMD EPYC).", "HSE06 single point, 3 runs (cell with vacuum): from 72 s (40 atoms, 4 k-points) to 3.0 min (40 atoms, 6 k-points) on 16 vCPUs (AMD EPYC), summing to 5.8 min.", "Together these used 7.5 vCPU-hours and 4 s of an H100.", "These runs were for 3 cuts of its faces together."]}}